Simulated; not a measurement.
{"formula": "RbAgFe2Br8", "space_group": "P-3", "property": "Bader charges", "method": {"name": "r²SCAN+U+rVV10 (U = 2.5 eV on Fe), with Bader's analysis of the density", "program": "our DFT code", "known_error": "In our tests on over 100 crystals, our DFT code's and VASP's mean charges of an element differed by 0.01 e in the median, and by about 0.3 e at most, in perchlorates, where our DFT code's match a calculation with all the electrons."}, "notes": ["A Bader charge is not an oxidation state: in a salt it's usually smaller, and in an alloy it also counts how the atoms share the space.", "Our own script averages the atoms' charges, and gives any maximum of the density on a bond between two like atoms of a non-metal or metalloid to those atoms.", "The remaining notes are on the crystal's structure and ground state.", "In our tests on five chlorides and bromides, the gap in r²SCAN with a U was up to 1.5 eV too narrow.", "r²SCAN+U+rVV10 can choose the wrong magnetic order, or give one to a crystal that really has none."], "values": {"mean_charges_e": {"Rb": 0.89, "Ag": 0.57, "Fe": 1.4, "Br": -0.53}, "mean_basin_volumes_Å3": {"Rb": 31.1, "Ag": 19.3, "Fe": 12.5, "Br": 36.9}}, "structure": {"cell": {"a": 6.692, "c": 9.559}, "sites": [["Rb", "1a", 0, 0, 0], ["Ag", "1b", 0, 0, 0.5], ["Fe", "2d", "1/3", "2/3", 0.2506], ["Br", "2d", "1/3", "2/3", 0.0049], ["Br", "6g", -0.0065, 0.3327, 0.323]], "relaxed_in": "r²SCAN+U+rVV10 (U = 2.5 eV on Fe)", "starting_structure": "a calculated one from the Alexandria database"}, "ground_state": {"method": "r²SCAN+U+rVV10", "program": "our DFT code", "energy_above_hull_meV_per_atom": 9, "magnetic_order": "antiferromagnetic"}, "run_times": {"this_property": ["Our DFT code, r²SCAN+U+rVV10 single point with Bader charges (24 atoms, 72 k-points, spin-polarised): 3.0 min on 16 vCPUs (Intel Xeon)."]}}